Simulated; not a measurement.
{"formula": "MnFePd6", "space_group": "P4/mmm", "property": "magnetocrystalline anisotropy and orbital moments", "method": {"name": "r²SCAN with spin–orbit coupling, in the projected form, by second variation, summed by tetrahedra", "program": "dft", "known_error": "On 20 ferromagnetic metals in our tests, given their measured structures and orders, it had the measured easy direction for 16 and the anisotropy constant within a factor of two for 10, but another order can reverse its sign. r²SCAN has no unique form for spins that can tilt. On 60 random magnets with small cells, in the DFT code but with smearing, older PAW data and coarser k-meshes, the spin–orbit part in its multicollinear form, which we trust less, differed from the projected form's by a median of 21%, and had the other sign for 6. In the projected form, second variation came within 10% of self-consistent runs for 56 of the 58 of those that had both."}, "notes": ["The anisotropy is for 0 K, and includes the dipolar energy. We haven't tested the orbital moments against measurements.", "An element's sites are numbered as they come in the structure.", "The remaining notes are on the crystal's structure and ground state.", "r²SCAN can give a metal moments that are too large, or that the real one lacks, and can choose the wrong order."], "structure": {"cell": {"a": 3.88, "c": 7.751}, "sites": [["Mn", "1a", 0, 0, 0], ["Fe", "1b", 0, 0, 0.5], ["Pd", "1c", 0.5, 0.5, 0], ["Pd", "1d", 0.5, 0.5, 0.5], ["Pd", "4i", 0, 0.5, 0.2548]], "relaxed_in": "r²SCAN", "starting_structure": "a calculated one from the Materials Project"}, "values": {"anisotropy_constant_MJ_per_m3": -0.097, "anisotropy_energy_meV_per_magnetic_atom": -0.035, "easy_plane_at_right_angles_to": "c", "direction_is_clear_of_the_k_point_error": true, "field_that_turns_it_out_of_the_plane_T": 0.26, "spin_magnetisation_T": 0.93, "orbital_moments_μB": {"spins along c": {"Mn": 0.013, "Fe": 0.059, "Pd1": 0.019, "Pd2": 0.035, "Pd3": 0.028}, "spins along a": {"Mn": 0.013, "Fe": 0.057, "Pd1": 0.021, "Pd2": 0.032, "Pd3": 0.029}}}, "ground_state": {"method": "r²SCAN", "program": "dft", "energy_above_hull_meV_per_atom": 0, "magnetic_order": "ferromagnetic"}, "notes_on_the_results": {"notes": ["Spin–orbit coupling is added to the collinear state by second variation. In r²SCAN the spin moments within atomic spheres are Mn 4.15, Fe 3.55, Pd1 0.27, Pd2 0.34, Pd3 0.31 μB. The magnetic atoms are taken to be those of Mn and Fe.", "The spins lie in the plane at right angles to c. Along c they cost 0.0352 meV per magnetic atom more, so K = −0.097 MJ/m³, to within about 0.035 from the k-points and how they are summed.", "In meV per magnetic atom, the energy along a less that along c is made of −0.0183 from spin–orbit coupling in second variation with smearing, −0.0168 from removing the smearing and −0.0002 from the dipolar fields between the atoms (without a sample's shape). Half the change in each element's spin–orbit energy is Mn +0.0050, Fe +0.0058, Pd −0.0285. That splits what two elements cause together equally between them, and would add up to the first part if second order were exact. The shares leave out what removing the smearing adds, so they are at best a rough guide to which element causes the anisotropy.", "Orbital moments are means over a site's atoms, projected on orthogonalised (Löwdin) atomic orbitals, in second variation, and positive where parallel to the atom's spin.", "As a magnet it has no easy axis, and so no magnetic hardness.", "The dipolar part is summed over the spin density of the run without spin–orbit coupling. It leaves out each atom's field on itself, taking an atom to be all the points that lie nearest to it. With touching spheres as the atoms, it would be −0.0001 meV per magnetic atom, in place of −0.0002.", "In its projected form, r²SCAN sees the spin density only along the direction that is being tested, so a tilt of the spins away from that direction has no exchange field.", "The finest k-mesh has 3,456 points. The directions' energies are summed on it by tetrahedra, which have no smearing but converge more slowly with the k-mesh. The density, the spin and orbital moments and the elements' shares have a Gaussian smearing of 0.1 eV. The PAW data and the cutoff, of 561 eV, are the defaults of the DFT code."]}, "run_times": {"this_property": ["r²SCAN single point (8 atoms, 432 k-points, spin-polarised): 22 s on 4 vCPUs (Intel Xeon).", "NumPy and SciPy, dipolar sum over the spin density: 4 s on 4 vCPUs (Intel Xeon).", "r²SCAN single point with force-theorem magnetic anisotropy, continued from the converged state (8 atoms, 432 k-points, 3,456-point k-mesh for the non-self-consistent bands, spin-polarised): 3.1 min on 4 vCPUs (Intel Xeon).", "Together these used 14 vCPU-minutes."]}}